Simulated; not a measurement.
{"formula": "AlAs", "space_group": "F-43m", "property": "the elastic constants, and the bulk, shear and Young's moduli", "method": {"name": "small strains, starting from the crystal as relaxed in revPBE+D3", "program": "our DFT code", "run_in": "revPBE+D3", "as_run": ["Our DFT code strained the relaxed crystal, in revPBE+D3."], "in_general": "The cell is strained slightly along each independent direction, its atoms are relaxed, and the elastic constants are read from the stresses, in the ground state's own method and magnetic order. The moduli are Hill's means for a dense polycrystal at 0 K. They say how a perfect crystal gives at first, and nothing of when it yields or breaks. Our DFT code, VASP or ABINIT gives the forces and stresses, and our own scripts fit the constants to them. Outside our DFT code they also relax the atoms, and they correct VASP's stress for its cutoff."}, "notes": ["Our DFT code strained the relaxed crystal, in revPBE+D3."], "values": {"bulk_modulus_in_GPa": 76, "shear_modulus_in_GPa": 41, "Young's_modulus_in_GPa": 103}, "structure": {"cell": {"a": 5.635}, "sites": [["Al", "4a", 0, 0, 0], ["As", "4c", 0.25, 0.25, 0.25]], "relaxed_in": "revPBE+D3", "starting_structure": "a measured one from the Crystallography Open Database"}, "notes_on_the_results": {"notes": ["Elastic constants in GPa (atoms relaxed under strains of about 1%): C₁₁ = 111, C₁₂ = 58.4, C₄₄ = 54.0.", "A polycrystal, by Hill's mean: bulk modulus 76.1 GPa, shear modulus 40.6 GPa, Young's modulus 103 GPa, Poisson's ratio 0.27."]}, "run_times": {"this_calculation": ["Our DFT code, revPBE+D3 relaxation in a fixed cell for the elastic constants, 2 runs (2 atoms, 432 k-points, 3 steps): 3 to 4 s each on 4 vCPUs (Intel Xeon)."]}}